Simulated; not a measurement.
{"formula": "Ta5Sb4", "space_group": "I4/m", "property": "Bader charges", "method": {"name": "r²SCAN, with Bader's analysis of the density", "program": "our DFT code", "known_error": "In our tests on over 100 crystals, our DFT code's and VASP's mean charges of an element differed by 0.01 e in the median, and by about 0.3 e at most, in perchlorates, where our DFT code's match a calculation with all the electrons."}, "notes": ["Sites are numbered by element in the order of the structure's list, and are given only where an element's atoms differ by 0.05 e or more.", "A Bader charge is not an oxidation state: in a salt it's usually smaller, and in an alloy it also counts how the atoms share the space.", "Our own script averages the atoms' charges, and gives any maximum of the density on a bond between two like atoms of a non-metal or metalloid to those atoms.", "Electrons between the atoms, as in an electride, count as an atom's unless the density has a maximum there.", "The values leave out spin–orbit coupling."], "caution": "The crystal's structure or ground state is in some doubt; see the notes after the results.", "values": {"mean_charges_e": {"Ta": 0.63, "Sb": -0.79}, "charges_of_unlike_sites_e": {"Ta1": 0.38, "Ta2": 0.7}, "mean_basin_volumes_Å3": {"Ta": 16.9, "Sb": 26.2}}, "structure": {"cell": {"a": 10.311, "c": 3.565}, "sites": [["Ta", "2a", 0, 0, 0], ["Ta", "8h", 0.3125, 0.3729, 0], ["Sb", "8h", 0.0535, 0.2941, 0]], "relaxed_in": "r²SCAN", "starting_structure": "a measured one from the Crystallography Open Database"}, "ground_state": {"method": "r²SCAN", "program": "our DFT code", "energy_above_hull_meV_per_atom": 0, "magnetic_order": "none"}, "notes_on_the_results": {"notes": ["The remaining notes are on the crystal's structure and ground state.", "Learned potentials relaxed some other structures of this formula and put them higher, and DFT didn't calculate them, so one may still be lower."]}, "run_times": {"this_property": ["Our DFT code, r²SCAN single point with Bader charges (9 atoms, 648 k-points): 8 s on 16 vCPUs (AMD EPYC)."]}}